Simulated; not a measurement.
{"film": "amorphous In–Ga–Zn oxide (In:Ga:Zn = 1:2:1)", "defect": "one added F", "series": "Added F atoms in amorphous In–Ga–Zn oxide (In:Ga:Zn = 1:2:1), from site to site", "method": "Plane-wave PAW DFT in our DFT code, at the one k-point (¼, ¼, ¼) and at the film's own fixed lattice. r²SCAN found the structures, with the middle of a smooth cutoff at 330 eV in the searches and then at 540 eV. HSE06, DD-PBE0 and HISS are single points at those structures, at 510 eV. DD-PBE0 has 1/ε∞ = 0.287 of exact exchange, by the film's calculated ε∞, and HISS is a double range-separated hybrid. An even number of electrons was relaxed without spin, and then tested for a lower magnetic state in r²SCAN, but not in the hybrids. \"HSE06, relaxed\" is no single point, but has each structure converged again in HSE06. At each charge DFT relaxed starting structures about the site. Where a first round of those gave a form of the wanted sort, with an even number of electrons, a learned potential proposed more. The lowest form of that sort was taken, which needn't be the lowest in the cell. Where hops were searched, it then settled, step by step, into any lower minimum that it reaches with its charge kept, either over less than 0.2 eV or, if that minimum is no hop away, by a way no higher than its lowest hop. The film wasn't annealed about it. Only the ion F⁻ was searched, between the film's atoms or in the place of an O that it pushes out. The first starts lay within about 3.5 Å of the chosen O, and were followed wherever they relaxed to. A formation energy has the Fermi level at the same method's conduction edge, counts F from ½F₂ at rest, and has Kumagai and Oba's correction for a charge's images. The edges are from a 2×2×2 mesh through Γ. Electrons that spread over more than a quarter of the atoms are the band's, and give no value. Atoms' charges and spins, lengths and harmonic wavenumbers are r²SCAN's, the last with all but the defect's own atoms held. A free energy adds the ideal gases, those atoms' modes and an O₂'s spin states, less the chosen O's three modes for each O of the film that those atoms include or replace, and no other change in the film's vibrations or edges. To see whether the glass itself had relaxed, each of r²SCAN's forms was undone and relaxed, which can miss a gain. A form one hop away wasn't, and may include one. It's the end of a hop that was recorded, and others may end lower. In, Ga and Zn count as bonded to O, F or N within 2.65, 2.35 and 2.5 Å, and to Cl within 0.35 more. Two anions are bonded within 2.1 Å, or 2.3 with Cl. A metal's count of O leaves out an added O₂. Its bond to O is broken or made if it passes that length by 0.15 Å on both sides. Coordinates are in Å from the middle of the defect's anions, or from the O that has most of a lone hole, as are a form's distances to the chosen site and to other forms. The film's change leaves out any atom that is added or taken out, with its bonds.", "film's_making": "The film is modelled by 8 cubic, periodic and stoichiometric cells of 171 atoms, with no surface and no hydrogen of their own. A learned potential cooled each from a melt, at 10 K/ps from 1,900 to 700 K, at no pressure. r²SCAN relaxed the cells to zero pressure, though a cube keeps a shear stress of about 1 GPa, and aged them: it put a vacancy (neutral, and +2) or a proton at each O, or a hydride beside each metal atom, relaxed, undid that and relaxed again, and kept any form that was over 0.04 eV lower with no O–O or metal–metal bond. A wider search can still find lower ones. A sputtered or ALD film isn't made so, and its structure may differ.", "known_errors": "At 30 sites of ten such defects in three compositions, r²SCAN's search was repeated with up to twice the starts and other random shakes. Of their 55 forms, 51 kept their energy within 0.05 eV. The other four differed by 0.3 to 0.5 eV (20 to 35% of r²SCAN's mean gap), two each way, so a search can miss a lower form. In cells four times as large, relaxed again in r²SCAN at the lower cutoff and with no new search, 55 formation energies moved by 0.13 eV, and 39 levels by 0.12 (root mean squares; both about 9% of that gap). Those of charged added O, of two holes and of two trapped electrons moved by up to 0.5. At the same structures, 16 r²SCAN levels differed in VASP by 0.04 eV, and 47 formation energies by 0.08 (root mean squares; 3 and 6% of that gap).", "lab_check": "No energy or level of this defect in an amorphous film was compared with a measurement, so those and their trends with composition are unchecked. In crystals, the enthalpies of making ZnF₂ and GaF₃ from their metals' oxides and F₂, with O₂ given off, were compared with measured ones, at 298 K and with r²SCAN's harmonic modes. HSE06's were 2.5% off (0.05 eV for each F; a root mean square), within our bar of 0.2 eV, r²SCAN's and DD-PBE0's 3%, and HISS's 6%. HSE06's gap of amorphous InGaZnO₄ is 21% under measured ones, and DD-PBE0's and HISS's are 8 to 9% over.", "cell": {"atoms": "In18 Ga36 Zn18 O99", "side_Å": 12.88, "film's_density_g/cm³": 5.66}, "site": "cell 2, site 126, an O that was chosen at random, apart from its cell's others", "cell's_gap_eV": {"r²SCAN": 1.57, "HSE06": 2.7, "DD-PBE0": 3.76, "HISS": 3.63, "HSE06, relaxed": 2.75}, "calculated_static_permittivity_in_the_correction": 12.2, "charges": [{"charge": "−1", "starting_structures": "45", "it_is": "a fluoride ion", "its_anions": [{"atom": "F", "its_metals_(and_how_many_O_each_has)": "Ga at 2.03 Å (4 O), In at 2.32 Å (5 O), In at 2.58 Å (5 O)", "Bader_charge_e": -0.81}], "from_the_chosen_site_Å": 3.9, "film's_change": {"furthest_move": "O by 0.63 Å", "move_over_0.5_Å": "2 O, 1 Zn and 1 Ga", "bonds_broken": "1 In–O, 2 Ga–O and 1 Zn–O", "bonds_made": "2 Ga–O and 1 Zn–O"}, "atoms_within_3.5_Å_xyz": "F 0.00 0.00 0.00; Ga -0.53 -0.71 1.83; In 0.32 -2.11 -0.90; O -1.07 -2.17 0.76; In 1.08 1.75 -1.56; Zn 2.40 -0.34 0.92; O 0.74 -0.18 -2.52; O 1.12 0.02 2.41; O -1.94 0.53 1.96; O 2.14 -1.91 -0.11; O 2.60 1.30 -0.22; O -0.16 2.94 -0.42; O -1.38 -1.95 -2.05; In -1.33 -0.23 -3.22; O 0.07 2.72 2.19", "its_own_atoms'_wavenumbers_cm⁻¹": [329, 289, 208], "formation_energy_eV": {"r²SCAN": -3.3, "HSE06": -3.24, "DD-PBE0": -3.73, "HISS": -3.82, "HSE06, relaxed": -3.28}, "of_which_the_images'_correction_in_r²SCAN_eV": 0.13, "to_add_for_a_free_energy_eV": {"against": "1 bar of F₂", "100 °C": 0.32}}], "notes": ["At charge −1, this is the form into which it settled while its hops were searched, 0.06 eV under the first search's lowest in r²SCAN."], "note_on_the_runs": "A run of rough relaxations has up to four, with the time of all and the steps of the longest.", "run_times": ["rough r²SCAN relaxations of a search, in our DFT code, 14 runs (171 to 172 atoms): 82 to 1,233 s each on 4 vCPUs (AMD EPYC, AMD EPYC 9755, Intel Xeon).", "relaxations with a learned potential, and not DFT (172 atoms): 8 s on one shared H100.", "r²SCAN relaxation and single point, in our DFT code, 3 runs (171 to 172 atoms): 206 to 398 s each on 8 vCPUs (AMD EPYC, AMD EPYC 9755, Intel Xeon).", "single points in HSE06, DD-PBE0, HISS, with the search for lower states, in our DFT code, 2 runs (172 atoms): 41 to 58 s each on one H100.", "HSE06 relaxation and single point, in our DFT code, 2 runs (172 atoms): 25 to 26 s each on one H100.", "r²SCAN force constants by finite differences, in our DFT code, 3 runs (171 to 172 atoms): 255 to 342 s each on 8 vCPUs (AMD EPYC, AMD EPYC 9755, Intel Xeon).", "the molecule F₂ in each method, with its modes, in our DFT code (2 atoms): 127 s on 8 vCPUs (AMD EPYC).", "rough r²SCAN relaxations of a search, in our DFT code (171 atoms): 62 s on 8 vCPUs (AMD EPYC).", "r²SCAN relaxation and single point, in our DFT code (171 atoms): 14 s on one H200.", "single points in HSE06, DD-PBE0, HISS, with the search for lower states, in our DFT code (171 atoms): 55 s on one H200.", "HSE06 relaxation and single point, in our DFT code (171 atoms): 23 s on one H200.", "single points in r²SCAN, HSE06, DD-PBE0, HISS, with the search for lower states, in our DFT code (171 atoms): 134 s on one H200.", "single points in HSE06, with the search for lower states, in our DFT code (171 atoms): 43 s on one H200."]}